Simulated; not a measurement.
{"formula": "Zr6MoZn5", "space_group": "Cmmm", "property": "electric field gradients and quadrupole couplings", "method": {"name": "r²SCAN", "program": "dft", "known_error": "In our tests on 74 crystals, 83 quadrupole couplings of various elements lay typically 10% from the measured ones, and within 25% four times in five, though small ones can be far off."}, "notes": ["The gradients are for atoms at rest. Vzz is the tensor's principal value of largest size. A coupling is the size of eQVzz/h, for the isotope's tabulated quadrupole moment Q (Stone, IAEA, INDC(NDS)-0833, 2021). A site's number counts its element's sites in the structure's order."], "caution": "Some of these results are doubtful; see the notes after them.", "structure": {"cell": {"a": 4.721, "b": 14.102, "c": 6.656}, "sites": [["Zr", "4k", 0, 0, 0.2499], ["Zr", "8n", 0, 0.3346, 0.2478], ["Mo", "2b", 0.5, 0, 0], ["Zn", "2c", 0.5, 0, 0.5], ["Zn", "4i", 0, 0.1638, 0], ["Zn", "4j", 0, 0.1685, 0.5]], "relaxed_in": "r²SCAN", "starting_structure": "a calculated one from the Alexandria database"}, "values": {"sites": {"Zr1": {"Vzz_1e21_V_per_m2": -3.9, "asymmetry": 0.74, "isotope": "91Zr", "quadrupole_coupling_size_MHz": 16.6, "highest_NQR_line_MHz": 4.58}, "Zr2": {"Vzz_1e21_V_per_m2": -2.53, "asymmetry": 0.15, "isotope": "91Zr", "quadrupole_coupling_size_MHz": 10.8, "highest_NQR_line_MHz": 3.22}, "Mo": {"Vzz_1e21_V_per_m2": -1.18, "asymmetry": 0.07, "isotope": "95Mo", "quadrupole_coupling_size_MHz": 0.629, "highest_NQR_line_MHz": 0.189}, "Zn1": {"Vzz_1e21_V_per_m2": 1.26, "asymmetry": 0.61, "Vzz_axis": "along a", "isotope": "67Zn", "quadrupole_coupling_size_MHz": 3.72, "highest_NQR_line_MHz": 1.05}, "Zn2": {"Vzz_1e21_V_per_m2": 0.35, "asymmetry": 0.22, "Vzz_axis": "along c", "isotope": "67Zn", "quadrupole_coupling_size_MHz": 1.04, "highest_NQR_line_MHz": 0.309}, "Zn3": {"Vzz_1e21_V_per_m2": 0.23, "asymmetry": 0.42, "Vzz_axis": "along b", "isotope": "67Zn", "quadrupole_coupling_size_MHz": 0.672, "highest_NQR_line_MHz": 0.195}}}, "ground_state": {"method": "r²SCAN", "program": "dft", "energy_above_hull_meV_per_atom": 0, "magnetic_order": "none"}, "notes_on_the_results": {"notes": ["At Zr1, Zr2 and Mo, a coarser mesh of k-points may change the gradient by up to a quarter, or by 0.04 × 10²¹ V/m² where it is small."]}, "run_times": {"this_property": ["r²SCAN single point with electric field gradients (12 atoms, 900 k-points): 18 s on 16 vCPUs (AMD EPYC).", "r²SCAN single point with electric field gradients (12 atoms, 384 k-points): 40 s on 4 vCPUs (AMD EPYC).", "Together these used 7.5 vCPU-minutes."]}}